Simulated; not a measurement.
{"series": "A molecule parts over two of the surface's atoms (the etchant: HF; the surface: amorphous HfO₂ with 6.7 OH per nm²; the atoms to which its halves are drawn: Hf and OH)", "what_changes": "the proton's relay", "about": "These values are gathered from the members' own records, and the series may have further members that aren't given here. A pair of members is compared in the methods that have both. The methods disagree on it if two put it in opposite orders, each by more than any stated margin, and it's otherwise too close to tell if one is within that margin. Signs are counted likewise. A percentage is null where the mean size is within the margin. Agreement between methods doesn't show that they're right.", "quantities": [{"quantity": "the barrier from the lowest earlier minimum on the surface to the saddle, in eV", "methods_and_checks": ["Plane-wave PAW DFT on slabs in the DFT code, with no zero-point terms. A learned potential proposed the structures, r²SCAN+rVV10 converged them, and any other method is a single point on those. This sort of step hasn't been checked against measurements. Where 17 saddles from the same search were set against experiments, mostly for small molecules on silicon and metals, r²SCAN+rVV10's energy from the gas was off by 0.38 eV on average (70% of their mean size), and too low in 16. RPBE has no dispersion term, so can put a state that dispersion binds, as it does a large adsorbed molecule, far too high. The methods' agreement is therefore also counted without it."], "members": [{"member": "HF", "note": "A path with no barrier was found."}, {"member": "H₂O", "note": "Its own record lists a doubt. It counts from the gas bound at another site.", "r²SCAN+rVV10": 0.37, "HSE06-D3(BJ)": 0.44, "rev-vdW-DF2": 0.37, "RPBE": 0.41, "ωB97M-V": 0.49}, {"member": "NH₃", "note": "Only a later part of the step has a saddle. Its path starts after some of the surface's atoms have changed their bonds, whose barrier wasn't calculated."}, {"member": "none", "note": "Its own record lists a doubt.", "r²SCAN+rVV10": 0.32, "HSE06-D3(BJ)": 0.27, "rev-vdW-DF2": 0.23, "RPBE": 0.37, "ωB97M-V": 0.29}], "agreement": {"margin": 0.03, "all methods but RPBE": {"on_each_member's_sign": {"agree": 2, "disagree": 0}, "on_each_pair's_order": {"agree": 1, "disagree": 0}}, "all methods": {"on_each_member's_sign": {"agree": 2, "disagree": 0}, "on_each_pair's_order": {"agree": 1, "disagree": 0}}, "HSE06-D3(BJ) against r²SCAN+rVV10": {"on_each_member's_sign": {"agree": 2, "disagree": 0}, "on_each_pair's_order": {"agree": 1, "disagree": 0}, "mean_difference": 0.01, "mean_absolute_difference_as_percent_of_the_mean_size": 17.4, "mean_absolute_difference_in_changes_between_members_as_percent_of_their_mean_size": 240.0}, "rev-vdW-DF2 against r²SCAN+rVV10": {"on_each_member's_sign": {"agree": 2, "disagree": 0}, "on_each_pair's_order": {"agree": 1, "disagree": 0}, "mean_difference": -0.045, "mean_absolute_difference_as_percent_of_the_mean_size": 13.0, "mean_absolute_difference_in_changes_between_members_as_percent_of_their_mean_size": 180.0}, "ωB97M-V against r²SCAN+rVV10": {"on_each_member's_sign": {"agree": 2, "disagree": 0}, "on_each_pair's_order": {"agree": 1, "disagree": 0}, "mean_difference": 0.045, "mean_absolute_difference_as_percent_of_the_mean_size": 21.7, "mean_absolute_difference_in_changes_between_members_as_percent_of_their_mean_size": 300.0}, "RPBE against r²SCAN+rVV10": {"on_each_member's_sign": {"agree": 2, "disagree": 0}, "on_each_pair's_order": {"agree": 1, "disagree": 0}, "mean_difference": 0.045, "mean_absolute_difference_as_percent_of_the_mean_size": 13.0, "mean_absolute_difference_in_changes_between_members_as_percent_of_their_mean_size": 20.0}}}, {"quantity": "the largest rise on the whole way from the reactants to the products, any desorption included, in eV", "methods_and_checks": ["Plane-wave PAW DFT on slabs in the DFT code, with no zero-point terms. A learned potential proposed the structures, r²SCAN+rVV10 converged them, and any other method is a single point on those. This sort of step hasn't been checked against measurements. Where 17 saddles from the same search were set against experiments, mostly for small molecules on silicon and metals, r²SCAN+rVV10's energy from the gas was off by 0.38 eV on average (70% of their mean size), and too low in 16. RPBE has no dispersion term, so can put a state that dispersion binds, as it does a large adsorbed molecule, far too high. The methods' agreement is therefore also counted without it."], "members": [{"member": "HF", "note": "A path with no barrier was found. The rise from the adsorbed complex is unknown."}, {"member": "H₂O", "note": "Its own record lists a doubt. It includes the relay's own desorption. In r²SCAN+rVV10 its surface after the step lies 0.17 eV above the lowest product found, so a better way to the gas may need up to that much less.", "r²SCAN+rVV10": 1.27, "HSE06-D3(BJ)": 1.08, "rev-vdW-DF2": 1.02, "RPBE": 0.41, "ωB97M-V": 1.14}, {"member": "NH₃", "note": "Only a later part of the step has a saddle. Its path starts after some of the surface's atoms have changed their bonds, whose barrier wasn't calculated."}, {"member": "none", "note": "Its own record lists a doubt. In r²SCAN+rVV10 its surface after the step lies 0.17 eV above the lowest product found, so a better way to the gas may need up to that much less.", "r²SCAN+rVV10": 0.97, "HSE06-D3(BJ)": 0.85, "rev-vdW-DF2": 0.83, "RPBE": 0.37, "ωB97M-V": 0.94}], "agreement": {"margin": 0.03, "all methods but RPBE": {"on_each_member's_sign": {"agree": 2, "disagree": 0}, "on_each_pair's_order": {"agree": 1, "disagree": 0}}, "all methods": {"on_each_member's_sign": {"agree": 2, "disagree": 0}, "on_each_pair's_order": {"agree": 1, "disagree": 0}}, "HSE06-D3(BJ) against r²SCAN+rVV10": {"on_each_member's_sign": {"agree": 2, "disagree": 0}, "on_each_pair's_order": {"agree": 1, "disagree": 0}, "mean_difference": -0.155, "mean_absolute_difference_as_percent_of_the_mean_size": 13.8, "mean_absolute_difference_in_changes_between_members_as_percent_of_their_mean_size": 23.3}, "rev-vdW-DF2 against r²SCAN+rVV10": {"on_each_member's_sign": {"agree": 2, "disagree": 0}, "on_each_pair's_order": {"agree": 1, "disagree": 0}, "mean_difference": -0.195, "mean_absolute_difference_as_percent_of_the_mean_size": 17.4, "mean_absolute_difference_in_changes_between_members_as_percent_of_their_mean_size": 36.7}, "ωB97M-V against r²SCAN+rVV10": {"on_each_member's_sign": {"agree": 2, "disagree": 0}, "on_each_pair's_order": {"agree": 1, "disagree": 0}, "mean_difference": -0.08, "mean_absolute_difference_as_percent_of_the_mean_size": 7.1, "mean_absolute_difference_in_changes_between_members_as_percent_of_their_mean_size": 33.3}, "RPBE against r²SCAN+rVV10": {"on_each_member's_sign": {"agree": 2, "disagree": 0}, "on_each_pair's_order": {"agree": 1, "disagree": 0}, "mean_difference": -0.73, "mean_absolute_difference_as_percent_of_the_mean_size": 65.2, "mean_absolute_difference_in_changes_between_members_as_percent_of_their_mean_size": 86.7}}}, {"quantity": "the saddle's energy from the gas, in eV", "methods_and_checks": ["Plane-wave PAW DFT on slabs in the DFT code, with no zero-point terms. A learned potential proposed the structures, r²SCAN+rVV10 converged them, and any other method is a single point on those. This sort of step hasn't been checked against measurements. Where 17 saddles from the same search were set against experiments, mostly for small molecules on silicon and metals, r²SCAN+rVV10's energy from the gas was off by 0.38 eV on average (70% of their mean size), and too low in 16. RPBE has no dispersion term, so can put a state that dispersion binds, as it does a large adsorbed molecule, far too high. The methods' agreement is therefore also counted without it."], "members": [{"member": "HF", "note": "A path with no barrier was found."}, {"member": "H₂O", "note": "Its own record lists a doubt.", "r²SCAN+rVV10": -1.38, "HSE06-D3(BJ)": -1.14, "rev-vdW-DF2": -1.17, "RPBE": -0.34, "ωB97M-V": -1.11}, {"member": "NH₃", "note": "Only a later part of the step has a saddle. Its path starts after some of the surface's atoms have changed their bonds, whose barrier wasn't calculated."}, {"member": "none", "note": "Its own record lists a doubt.", "r²SCAN+rVV10": -0.85, "HSE06-D3(BJ)": -0.74, "rev-vdW-DF2": -0.75, "RPBE": -0.26, "ωB97M-V": -0.7}], "agreement": {"margin": 0.03, "all methods but RPBE": {"on_each_member's_sign": {"agree": 2, "disagree": 0}, "on_each_pair's_order": {"agree": 1, "disagree": 0}}, "all methods": {"on_each_member's_sign": {"agree": 2, "disagree": 0}, "on_each_pair's_order": {"agree": 1, "disagree": 0}}, "HSE06-D3(BJ) against r²SCAN+rVV10": {"on_each_member's_sign": {"agree": 2, "disagree": 0}, "on_each_pair's_order": {"agree": 1, "disagree": 0}, "mean_difference": 0.175, "mean_absolute_difference_as_percent_of_the_mean_size": 15.7, "mean_absolute_difference_in_changes_between_members_as_percent_of_their_mean_size": 24.5}, "rev-vdW-DF2 against r²SCAN+rVV10": {"on_each_member's_sign": {"agree": 2, "disagree": 0}, "on_each_pair's_order": {"agree": 1, "disagree": 0}, "mean_difference": 0.155, "mean_absolute_difference_as_percent_of_the_mean_size": 13.9, "mean_absolute_difference_in_changes_between_members_as_percent_of_their_mean_size": 20.8}, "ωB97M-V against r²SCAN+rVV10": {"on_each_member's_sign": {"agree": 2, "disagree": 0}, "on_each_pair's_order": {"agree": 1, "disagree": 0}, "mean_difference": 0.21, "mean_absolute_difference_as_percent_of_the_mean_size": 18.8, "mean_absolute_difference_in_changes_between_members_as_percent_of_their_mean_size": 22.6}, "RPBE against r²SCAN+rVV10": {"on_each_member's_sign": {"agree": 2, "disagree": 0}, "on_each_pair's_order": {"agree": 1, "disagree": 0}, "mean_difference": 0.815, "mean_absolute_difference_as_percent_of_the_mean_size": 73.1, "mean_absolute_difference_in_changes_between_members_as_percent_of_their_mean_size": 84.9}}}, {"quantity": "the adsorption energy, in eV", "methods_and_checks": ["Plane-wave PAW DFT on slabs in the DFT code, with no zero-point terms. A learned potential proposed the structures, r²SCAN+rVV10 converged them, and any other method is a single point on those. This sort of step hasn't been checked against measurements. Where 17 saddles from the same search were set against experiments, mostly for small molecules on silicon and metals, r²SCAN+rVV10's energy from the gas was off by 0.38 eV on average (70% of their mean size), and too low in 16. RPBE has no dispersion term, so can put a state that dispersion binds, as it does a large adsorbed molecule, far too high. The methods' agreement is therefore also counted without it."], "members": [{"member": "HF", "note": "Its own record lists a doubt.", "HSE06-D3(BJ)": -1.42, "rev-vdW-DF2": -1.41, "RPBE": -0.85, "ωB97M-V": -1.32}, {"member": "H₂O", "note": "Its own record lists a doubt.", "HSE06-D3(BJ)": -1.59, "RPBE": -0.75, "ωB97M-V": -1.6}, {"member": "NH₃", "note": "Its own record lists a doubt. Its path starts with one bond already parted, for which no saddle was located. Its path starts after some of the surface's atoms have changed their bonds, whose barrier wasn't calculated.", "HSE06-D3(BJ)": -1.49, "rev-vdW-DF2": -1.44, "RPBE": -0.77, "ωB97M-V": -1.34}, {"member": "none", "note": "Its own record lists a doubt.", "r²SCAN+rVV10": -0.97, "HSE06-D3(BJ)": -0.95, "rev-vdW-DF2": -0.91, "RPBE": -0.63, "ωB97M-V": -0.81}]}, {"quantity": "the reaction energy, in eV", "methods_and_checks": ["Plane-wave PAW DFT on slabs in the DFT code, with no zero-point terms. A learned potential proposed the structures, r²SCAN+rVV10 converged them, and any other method is a single point on those. This sort of step hasn't been checked against measurements. Where 17 saddles from the same search were set against experiments, mostly for small molecules on silicon and metals, r²SCAN+rVV10's energy from the gas was off by 0.38 eV on average (70% of their mean size), and too low in 16. RPBE has no dispersion term, so can put a state that dispersion binds, as it does a large adsorbed molecule, far too high. The methods' agreement is therefore also counted without it. A relay comes back unchanged, so it can't change this energy. Any differences here only show which forms of the surface and the product each case's search found."], "members": [{"member": "HF", "note": "Its own record lists a doubt. It's to the lowest product found. The path's own is +0.49 eV in r²SCAN+rVV10.", "r²SCAN+rVV10": -0.75, "HSE06-D3(BJ)": -0.72, "rev-vdW-DF2": -0.72, "RPBE": -0.79, "ωB97M-V": -0.73}, {"member": "H₂O", "note": "Its own record lists a doubt. It's to the lowest product found, which is at another bond or site than the path. The path's own is -0.58 eV in r²SCAN+rVV10.", "r²SCAN+rVV10": -0.75, "HSE06-D3(BJ)": -0.72, "rev-vdW-DF2": -0.72, "RPBE": -0.8, "ωB97M-V": -0.73}, {"member": "NH₃", "note": "Its own record lists a doubt. Its path starts after some of the surface's atoms have changed their bonds, whose barrier wasn't calculated. It's to the lowest product found. The path's own is +0.38 eV in r²SCAN+rVV10.", "r²SCAN+rVV10": -0.75, "HSE06-D3(BJ)": -0.72, "rev-vdW-DF2": -0.72, "RPBE": -0.79, "ωB97M-V": -0.73}, {"member": "none", "note": "Its own record lists a doubt. It's to the lowest product found, which is at another bond or site than the path. The path's own is -0.58 eV in r²SCAN+rVV10.", "r²SCAN+rVV10": -0.75, "HSE06-D3(BJ)": -0.72, "rev-vdW-DF2": -0.72, "RPBE": -0.79, "ωB97M-V": -0.73}], "agreement": {"margin": 0.03, "all methods but RPBE": {"on_each_member's_sign": {"agree": 4, "disagree": 0}, "on_each_pair's_order": {"agree": 0, "disagree": 0, "too_close_to_tell": 6}}, "all methods": {"on_each_member's_sign": {"agree": 4, "disagree": 0}, "on_each_pair's_order": {"agree": 0, "disagree": 0, "too_close_to_tell": 6}}, "HSE06-D3(BJ) against r²SCAN+rVV10": {"on_each_member's_sign": {"agree": 4, "disagree": 0}, "on_each_pair's_order": {"agree": 0, "disagree": 0, "too_close_to_tell": 6}, "mean_difference": 0.03, "mean_absolute_difference_as_percent_of_the_mean_size": 4.0, "mean_absolute_difference_in_changes_between_members_as_percent_of_their_mean_size": null}, "rev-vdW-DF2 against r²SCAN+rVV10": {"on_each_member's_sign": {"agree": 4, "disagree": 0}, "on_each_pair's_order": {"agree": 0, "disagree": 0, "too_close_to_tell": 6}, "mean_difference": 0.03, "mean_absolute_difference_as_percent_of_the_mean_size": 4.0, "mean_absolute_difference_in_changes_between_members_as_percent_of_their_mean_size": null}, "ωB97M-V against r²SCAN+rVV10": {"on_each_member's_sign": {"agree": 4, "disagree": 0}, "on_each_pair's_order": {"agree": 0, "disagree": 0, "too_close_to_tell": 6}, "mean_difference": 0.02, "mean_absolute_difference_as_percent_of_the_mean_size": 2.7, "mean_absolute_difference_in_changes_between_members_as_percent_of_their_mean_size": null}, "RPBE against r²SCAN+rVV10": {"on_each_member's_sign": {"agree": 4, "disagree": 0}, "on_each_pair's_order": {"agree": 0, "disagree": 0, "too_close_to_tell": 6}, "mean_difference": -0.0425, "mean_absolute_difference_as_percent_of_the_mean_size": 5.7, "mean_absolute_difference_in_changes_between_members_as_percent_of_their_mean_size": null}}}]}